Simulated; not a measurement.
{"formula": "Cs3CeSb2Te6", "space_group": "C2/m", "property": "effective masses", "method": {"name": "r²SCAN+rVV10 without spin–orbit coupling or phonons, as the bare bands' conductivity masses, averaged over each edge's carriers at 300 K", "program": "The DFT code and BoltzTraP2 26.3.1"}, "notes": ["A carrier's mass is the harmonic mean over directions.", "The distance to the next band is the least at one k-point, among the states within 0.1 eV of the edge.", "The masses are averaged over magnetic domains.", "Spin–orbit coupling on its heavy atoms can change the masses markedly.", "The moments are held in their order, which a real crystal may have lost at 300 K. Another order, even of nearly the same energy, can halve or double a heavy mass.", "Values are capped at 50 mₑ. A heavier mass is only rough, and the interpolation's noise can make it far too light.", "The remaining notes are on the crystal's structure and ground state.", "r²SCAN leaves the 4f electron of trivalent Ce at the Fermi level, which can make an insulator a metal. A partly filled 4f shell has several states in r²SCAN, and a calculation can end in one that is up to 0.1 eV per atom above the lowest.", "r²SCAN+rVV10 can choose the wrong magnetic order, or give one to a crystal that really has none."], "caution": "Some of these results are doubtful; see the notes after them.", "structure": {"cell": {"a": 7.923, "b": 13.723, "c": 9.234, "beta": 106.64}, "sites": [["Cs", "2a", 0, 0, 0], ["Cs", "4g", 0, 0.3372, 0], ["Ce", "2d", 0, 0.5, 0.5], ["Sb", "4h", 0, 0.167, 0.5], ["Te", "4i", 0.2196, 0, 0.6903], ["Te", "8j", 0.2362, 0.3281, 0.6923]], "relaxed_in": "r²SCAN+rVV10", "starting_structure": "a calculated one from the Alexandria database"}, "values": {"electron_mass_mₑ": 4.0, "electron_masses_by_direction_mₑ": {"at 2° from a": 2.7, "along b": 2.9, "at 2° from the normal to the ab plane": 34}, "electron_density_of_states_mass_mₑ": 3.1, "effective_density_of_conduction_states_at_300_K_per_cm3": 1.3e+20, "distance_to_the_next_conduction_band_of_its_spin_eV": 0.0, "hole_mass_mₑ": "over 50", "hole_masses_by_direction_mₑ": {"at 2° from the normal to the bc plane": "over 50", "along b": "over 50", "at 2° from c": "over 50"}, "hole_density_of_states_mass_mₑ": 18, "effective_density_of_valence_states_at_300_K_per_cm3": 2e+21, "distance_to_the_next_valence_band_of_its_spin_eV": 0.69}, "ground_state": {"method": "r²SCAN+rVV10", "program": "dft", "energy_above_hull_meV_per_atom": 23, "magnetic_order": "antiferromagnetic", "kind_of_order_is_decided_in_this_method": false}, "notes_on_the_results": {"notes": ["Holes: 19000 mₑ at 2° from the normal to the bc plane, 37000 along b and 52000 at 2° from c, with a harmonic mean of 30000. Their density-of-states mass, with all bands and valleys, is 18.4 mₑ. At the edge's own wavevector, the next band of its spin lies 0.72 eV lower. Among the states within 0.1 eV of the edge, that vertical distance falls to about 0.69 eV.", "HSE06 puts a band edge in another valley, so the masses may differ from these.", "The gap of these bands, 1.00 eV, is well under HSE06's, 1.98, so their edges may be other states than the real ones, or have other shapes.", "The conduction band may be cerium's 4f, which r²SCAN misplaces.", "The magnetic cell is twice as large as the crystal's primitive cell. That folds the bands, so the next band can be the same one, brought from another wavevector.", "The remaining notes are on the crystal's structure and ground state.", "The magnetic order is undecided, since the states that were compared may fill their orbitals differently.", "Beside the open 4f shell of trivalent Ce, the gap in r²SCAN+rVV10 usually opens at the 4f levels, and one of this size was typically a third of HSE06's in our tests."], "on_the_method": {"known_error": "We have no test on magnets or on bands as narrow as its electrons' and holes', whose masses depend strongly on the functional, and whose real carriers often hop as small polarons."}}, "run_times": {"this_property": ["r²SCAN+rVV10 single point with band energies, 6 runs (24 atoms, 48 k-points, spin-polarised): from 78 s (bands at 1 k-point) to 10 min (bands at 320 k-points) on 16 vCPUs (Intel Xeon), summing to 31 min.", "BoltzTraP2, band interpolation and Boltzmann transport (24 atoms, 16 bands, 481 irreducible k-points): 5 s on 4 vCPUs (Intel Xeon).", "Together these used 8.4 vCPU-hours."]}}